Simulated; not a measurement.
{"formula": "Zr6Ru5Pd", "space_group": "Immm", "property": "optical response and colour of a metal", "method": {"name": "r²SCAN", "program": "dft", "known_error": "In our tests on 21 metals, its reflectance near 633 nm missed the measured one by 4 percentage points in the median, but by 19 to 28 in copper, TiN and AuAl₂, and in an earlier test by 38 in VN."}, "notes": ["The spectrum is that of independent particles, without local fields or spin–orbit coupling. The free electrons' damping isn't calculated, but taken as 0.1 eV. The transitions between bands are smeared by 0.1 eV, and their lifetimes, which would smooth peaks and dips, are left out.", "A reflectance is a flat surface's at normal incidence, and the colour is that of its mirror reflection in daylight. They and ε are means over polarisations. The film is free-standing and has that mean ε, and the sunlight is AM1.5G. The sphere is far smaller than the wavelength, and a value for a range is a mean over photon energy. The dip is the lowest clear local minimum from 390 to 750 nm, and its place is only rough.", "The lowest plasmon is taken as the first energy at which ε₁ rises through zero with an ε₂ under 2, or under 5 if that zero is sharp. The strongest peak of energy loss can lie far higher. Over 8 eV ε₁ often grazes zero, so the plasmon can be many eV wide, and another zero could have counted. Its energy hasn't been tested against measurement."], "values": {"unscreened_plasma_energy_of_free_electrons_eV": 3.6, "least_unscreened_plasma_energy_over_polarisations_eV": 3.49, "polarisation_of_plasmon_and_onset": "none, as they are those of the mean ε", "lowest_plasmon_eV": 11.66, "interband_onset_eV": null, "reflectance_percent": {"450 nm": 47, "550 nm": 46, "633 nm": 51, "650 nm": 52}, "permittivity_at_633_nm": {"ε1": 1.1, "ε2": 18}, "dip_in_reflectance": {"wavelength_nm": 520, "reflectance_percent": 45}, "interband_ε2": {"0.5 eV": 83, "0.75 eV": 53, "1 eV": 35, "1.25 eV": 28, "1.5 eV": 23, "2 eV": 18, "3 eV": 18, "5 eV": 13}, "colour_CIELAB": {"L*": 74, "a*": 4, "b*": 0, "C*": 4}, "sunlight_absorbed_by_an_opaque_piece_percent": 43, "daylight_through_a_10_nm_film_percent": 27, "width_of_hyperbolic_range_eV": 0.0, "absorption_of_a_small_sphere_in_water_um2_per_um3": {"400 to 700 nm": 12, "700 to 1350 nm": 5.5}, "mean_interband_ε2_from_800_to_2500_nm": 41}, "structure": {"cell": {"a": 4.633, "b": 6.529, "c": 13.889}, "sites": [["Zr", "4g", 0, 0.2454, 0], ["Zr", "8l", 0, 0.2517, 0.3315], ["Ru", "2b", 0, 0.5, 0.5], ["Ru", "4i", 0, 0, 0.1663], ["Ru", "4j", 0.5, 0, 0.333], ["Pd", "2c", 0.5, 0.5, 0]], "relaxed_in": "r²SCAN", "starting_structure": "a calculated one from the Alexandria database"}, "ground_state": {"method": "r²SCAN", "program": "dft", "energy_above_hull_meV_per_atom": 39, "magnetic_order": "none"}, "notes_on_the_results": {"notes": ["The free electrons' plasma energy is 3.60 eV (3.7 along a, 3.6 along b and 3.5 along c). The mean ε₁ first rises through zero at 1.63 eV, but with an ε₂ of 22 that is too damped to count as a plasmon. The lowest zero that is sharp, or has little loss, is the plasmon at 11.66 eV.", "Up to 8 eV, the mean ε₂ of the transitions between bands has a local peak of 22 at 3.7 eV. It is already over 1 at 0.3 eV, the lowest energy that is looked at, so no onset is given. A clear window, in which it stays under 1 just above the plasmon, is looked for only where the plasmon lies under 5 eV.", "The absorption of a small sphere of it in water has no strong, clear peak between 0.5 and 5 eV, but rises to 40 μm² per μm³ by 5 eV. The sphere's plasmon needs ε₁ near −3.5 and a small ε₂.", "From 3.86 eV to 3.93 eV, ε₁ is negative for one polarisation and positive for another. But to count as hyperbolic it has to be larger in size than ε₂ in both, and no such range is 0.05 eV wide. Within that stretch it comes nearest at 3.89 eV, where ε is 0.48 + 20i along a, −0.47 + 21i along b and −0.44 + 21i along c."]}, "run_times": {"this_property": ["r²SCAN single point with independent-particle optics (12 atoms, 320 k-points, 160-point k-mesh for the optics, 208 bands, k·p interpolation between the k-points): 4.8 min on 4 vCPUs (Intel Xeon)."]}}